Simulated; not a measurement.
{"formula": "Ba2CuSi2O7", "space_group": "C2/c", "property": "refractive index and optical absorption", "method": {"name": "r²SCAN by independent particles, moved to HSE06's gap, without excitons, local fields, phonons or spin–orbit coupling", "program": "dft", "known_error": "We have no test on magnets, and in our tests on 54 other crystals with direct gaps over 1.2 eV, it missed the refractive index measured below the gap by 3% on average."}, "notes": ["The onsets share the error of HSE06's gap. In our tests on nine magnetic oxides of copper, HSE06's gap was always wider than the measured one, by 1.4 eV on average.", "The remaining notes are on the crystal's structure and ground state.", "A real form can lie above another if it is made at high pressure or temperature. DFT can also misrank two forms, as r²SCAN puts rutile above anatase, and hcp Co above bcc.", "r²SCAN can choose the wrong magnetic order, or give one to a crystal that really has none."], "caution": "Some of these results are doubtful; see the notes after them.", "values": {"refractive_index_at_long_wavelengths": 1.68, "electronic_permittivity": 2.84, "refractive_index_at_589_nm": 1.71, "refractive_index_at_589_nm_by_polarisation": {"along b": 1.68, "at 21° from c": 1.71, "at 40° from a": 1.72}, "birefringence_at_long_wavelengths": 0.027, "birefringence_at_589_nm": 0.036, "abbe_number": 45, "onset_of_direct_absorption_at_1_per_μm_eV": 3.97, "onset_above_band_gap_eV": 0.05, "onset_of_direct_absorption_at_10_per_μm_eV": 4.03, "direct_absorption_at_589_nm_per_μm": 0, "efficiency_of_an_ideal_solar_cell_0.5_μm_thick_by_direct_absorption_percent": 0.0}, "structure": {"cell": {"a": 8.64, "b": 10.428, "c": 8.48, "beta": 109.4}, "sites": [["Ba", "8f", 0.23, 0.0433, 0.4692], ["Cu", "4e", 0, 0.7419, 0.25], ["Si", "8f", 0.1155, 0.2679, 0.1421], ["O", "4e", 0, 0.3258, 0.25], ["O", "8f", 0.0494, 0.3432, 0.9648], ["O", "8f", 0.1006, 0.1147, 0.1317], ["O", "8f", 0.2026, 0.1807, 0.7486]], "relaxed_in": "r²SCAN", "starting_structure": "a calculated one from the Materials Project"}, "ground_state": {"method": "r²SCAN", "program": "dft", "energy_above_hull_meV_per_atom": 34, "magnetic_order": "antiferromagnetic"}, "notes_on_the_results": {"notes": ["Every transition is moved up by 2.52 eV, which makes the least direct gap 3.97 eV, as in HSE06. The band gap in HSE06 is 3.92 eV, and without phonons nothing is absorbed between the two.", "The transition across r²SCAN's least direct gap, at Γ, is weak: its Kane energy 2|p|²/m is 0.05 eV, as a mean over polarisations. That is summed over the 2 transitions within about 0.03 eV of the lowest. No transition at that point up to 3.0 eV higher has a mean Kane energy of 1 eV. But absorption is strong just above that gap, so the transition across the least direct gap doesn't describe the edge.", "Some polarisation reaches 1 per μm at 3.97 eV, and each has done so by 4.23 eV. But they don't all reach it at once until 4.41 eV.", "Up to 11 eV, the mean ε₂, smoothed, has peaks of 0.57 at 4.1 eV, 0.49 at 4.4 eV, 0.56 at 5.3 eV and 0.55 at 6.7 eV.", "The shift exceeds the gap that it corrects, so the strength of the absorption near the edge is uncertain. Where that absorption is strong, the index is uncertain too, even at long wavelengths. In a magnet one shift for all transitions is crude, and those within an ion's own shell, which colour many such crystals, are missing.", "The remaining notes are on the crystal's structure and ground state.", "Another structure of this formula, a measured one (COD 9014399) in space group P-42_1m, lies 10 meV per atom below the crystal.", "Without a U, the gap in r²SCAN of a compound with moments on an open d shell can be several times too narrow."]}, "run_times": {"this_property": ["HSE06 single point with band energies (24 atoms, 3×3×3 k-mesh, bands at 2 k-points, spin-polarised): 4.3 min on 16 vCPUs (Intel Xeon).", "r²SCAN single point with independent-particle optics, 2 runs (24 atoms, 120 k-points, spin-polarised): 84 s (1 k-point for the optics, 52 empty bands) and 19 min (96 empty bands) on 16 vCPUs (AMD EPYC).", "Together these used 6.7 vCPU-hours."]}}